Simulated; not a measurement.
{"formula": "Pd3Tl2S2", "space_group": "R-3m", "property": "relaxed structure and formation energy", "method": {"name": "r²SCAN", "program": "our DFT code", "known_error": "On compounds other than oxides and halides in our tests, it missed measured formation enthalpies by 0.06 eV per atom and volumes by 1.6% on average. Its competing phases and elements may have used one too. Put on one zero, their energies agreed within 0.13 meV per atom in nine of ten, but about one magnetic run in fifty ended in another state."}, "notes": ["A learned potential took the relaxation's first steps, and DFT finished it. No distortion of lower symmetry was looked for, except any that an order of spins or orbitals brings, so the crystal may be unstable against one.", "The values with spin–orbit coupling rest on a further run, with no atom moved. All the others leave it out. In our tests on six compounds, our DFT code and VASP differed by 0.01 eV per atom on average in the coupling's effect on the formation energy.", "The hull is built from a list of measured and predicted phases of these elements, in the same method. Most of those were relaxed by a learned potential and then loosely by DFT, which in a few left the potential's cell as it was.", "In our tests the cohesive energies of 22 transition metals missed by 0.4 eV per atom on average, and a compound carries its elements' errors in proportion.", "Without spin–orbit coupling, which lowers free atoms of Tl, Pb, Bi and Po, the cohesive energy is too high.", "The states at the Fermi level are averaged over about 0.1 eV.", "A label such as Tl1 counts that element's sites, in the structure's order.", "Our list of phases has no other structure of this formula, so none was compared."], "values": {"formation_energy_eV_per_atom": -0.422, "energy_above_hull_meV_per_atom": 0, "cohesive_energy_eV_per_atom": 3.62, "band_gap_eV": 0.0, "states_at_fermi_level_per_eV_per_atom": 0.49, "unenhanced_sommerfeld_coefficient_mJ_per_K2_per_mol_of_atoms": 1.15, "density_g_per_cm3": 9.3, "volume_Å3_per_atom": 20.21, "magnetic_order": "none", "formation_energy_with_spin_orbit_eV_per_atom": -0.407, "band_gap_with_spin_orbit_eV": 0.0, "states_at_fermi_level_with_spin_orbit_per_eV_per_atom": 0.46, "dimensions_of_bonding": 3, "is_polar": false, "nearest_neighbours_Å": {"Pd–S": 2.34, "Pd–Tl": 2.91}, "neighbours": {"Pd": "2 S at 2.34 Å (180° apart), 4 Tl (2 at 2.91 and 2 at 2.94 Å) and 4 Pd at 2.94 Å", "Tl1": "6 Pd at 2.91 Å", "Tl2": "6 Pd at 2.94 Å and 2 S at 3.11 Å", "S": "3 Pd at 2.34 Å and 1 Tl at 3.11 Å"}, "lowest_mixture_of_other_formulas": [{"formula": "Tl2Pd5S6", "space_group": "P2_1/c", "share_of_atoms": 0.557, "formation_energy_eV_per_atom": -0.479, "structure_is_by_analogy": true}, {"formula": "Pd3Tl2", "space_group": "P6_3/mmc", "share_of_atoms": 0.357, "formation_energy_eV_per_atom": -0.272, "structure_is_by_analogy": true}, {"formula": "Tl2S", "space_group": "P3", "share_of_atoms": 0.086, "formation_energy_eV_per_atom": -0.436, "structure_is_from": "the Materials Project"}], "energy_above_that_mixture_meV_per_atom": -20}, "structure": {"cell": {"a": 5.887, "c": 14.14}, "sites": [["Pd", "9d", 0.5, 0, 0.5], ["Tl", "3a", 0, 0, 0], ["Tl", "3b", 0, 0, 0.5], ["S", "6c", 0, 0, 0.2802]], "relaxed_in": "r²SCAN", "before_relaxation": {"source": "a calculated one from the Materials Project", "space_group": "R-3m", "cell": {"a": 5.895, "c": 14.132}, "sites": [["Pd", "9d", 0.5, 0, 0.5], ["Tl", "3a", 0, 0, 0], ["Tl", "3b", 0, 0, 0.5], ["S", "6c", 0, 0, 0.2799]]}}, "notes_on_the_results": {"notes": ["The formation energy is relative to fcc Pd (ferromagnetic in r²SCAN, unlike the real metal; the moments lower it by about 10 meV per atom), hcp Tl and orthorhombic S₈.", "The relaxed crystal is itself among the listed phases, one from the Materials Project, and the Materials Project or the COD lists a sample in its space group.", "No lower state came from starting with parallel or opposed spins."]}, "run_times": {"relaxation_and_ground_state": ["Our DFT code, r²SCAN single point, 8 runs: from 9 s (14 atoms, 108 k-points, spin-polarised, light settings) to 19 s (7 atoms, 6×6×6 k-mesh, spin-polarised, light settings) on 4 vCPUs (AMD EPYC), summing to 98 s.", "Our DFT code, r²SCAN single point, 3 runs (14 atoms, 108 k-points, spin-polarised, light settings): 8 to 14 s each on 16 vCPUs (AMD EPYC), summing to 33 s.", "Our DFT code, r²SCAN relaxation (7 atoms, 7×7×7 k-mesh, 5 steps): 10 s on 4 vCPUs (AMD EPYC).", "Our DFT code, r²SCAN single point with band energies (7 atoms, 7×7×7 k-mesh, bands at 189 k-points): 19 s on 4 vCPUs (AMD EPYC).", "Our DFT code, r²SCAN single point with density of states (7 atoms, 5×5×5 k-mesh, 10×10×10 k-mesh for the density of states): 17 s on 4 vCPUs (AMD EPYC).", "Our DFT code, r²SCAN+SOC single point with density of states (7 atoms, 5×5×5 k-mesh, 10×10×10 k-mesh for the density of states): 9 s on 16 vCPUs (AMD EPYC).", "Together these used 21 vCPU-minutes."]}}